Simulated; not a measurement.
{"formula": "CaTi2O4", "space_group": "Pnma", "property": "orbital make-up of the electronic states", "method": {"name": "r²SCAN+U (U = 1.4 eV on Ti), with Löwdin's projections of the states", "program": "our DFT code", "known_error": "In our tests on eleven compounds of Cr to Ni, VASP's U, which acts on other orbitals than our DFT code's, gave the d states 1 to 9 points more of the valence edge, in one made the lowest empty state another band's, and moved the d states' centre up by up to 0.4 eV and the anion's p down by up to 0.6 in the five where those were compared, while another choice of orbitals often changes a share by 10 to 60% of itself."}, "notes": ["Our DFT code projects the states on free atoms' orbitals, made orthogonal by Löwdin's method, and our own script averages over energy, so counts and shares are approximate.", "A shell's centre is the mean energy of the middle 80% of its filled states, over all its element's atoms, and its marks are the means around their 10% and 90% points. Its count includes its share of the bonds, so a formally empty shell has one too.", "What a shell has below the lowest energy that is counted, as in the 2s bands of N, O and F, is left out, so its count can be short.", "Energies are from the valence-band top, and states are counted down to −12 eV. A shell may have gaps between its marks, so its centre is a mean and needn't be a level. Weight in a distant band can pull a mark far out, and the centre too.", "The U lowers the filled states of the shell that it acts on and raises the empty ones, so these figures depend on its size.", "The shares of the highest filled and the lowest empty state are means over any states that are degenerate with them. Those within 0.3 eV can differ, since a flatter band nearby can outweigh that state.", "The rest of the states lies in shells that aren't named, such as most elements' outer s, or in no orbital, as between the atoms. Most metals' empty p shells aren't projected on, so their neighbours' counts and shares take in part of that weight.", "The empty d shell of Ca is projected on for the shares, and not for the counts.", "The d shell of Ca is wide enough to take in part of the neighbours' states, so its weight in the filled states can be too high.", "The remaining notes are on the crystal's structure and ground state.", "r²SCAN+U can choose the wrong magnetic order, or give one to a crystal that really has none.", "A U can give moments to a compound with one d electron that really has none, as it does the metal SrVO₃, and VO₂, whose ions really pair."], "caution": "The crystal's structure or ground state is in some doubt; see the notes after the results.", "values": {"filled_shells": {"Ti 3d": {"electrons_per_atom": 2.2, "centre_eV": -3.47, "lower_mark_eV": -6.4, "upper_mark_eV": -0.2}, "O 2p": {"electrons_per_atom": 5.1, "centre_eV": -4.95, "lower_mark_eV": -6.4, "upper_mark_eV": -3.6}}, "shares_within_0.3_eV_of_the_valence_band_top_percent": {"Ti 3d": 84, "O 2p": 13, "Ca 3d": 1, "the rest": 1}, "shares_within_0.3_eV_of_the_conduction_band_bottom_percent": {"Ti 3d": 86, "O 2p": 8, "Ca 3d": 4, "the rest": 2}, "shares_of_the_highest_filled_state_percent": {"Ti 3d": 82, "O 2p": 16, "Ca 3d": 1, "the rest": 1}, "shares_of_the_lowest_empty_state_percent": {"Ti 3d": 86, "O 2p": 8, "Ca 3d": 3, "the rest": 2}}, "structure": {"cell": {"a": 9.303, "b": 3.085, "c": 10.815}, "sites": [["Ca", "4c", 0.2444, 0.25, 0.1518], ["Ti", "4c", 0.0684, 0.25, 0.3883], ["Ti", "4c", 0.0812, 0.25, 0.8942], ["O", "4c", 0.0855, 0.25, 0.5693], ["O", "4c", 0.2854, 0.25, 0.8329], ["O", "4c", 0.385, 0.25, 0.5279], ["O", "4c", 0.4807, 0.25, 0.278]], "relaxed_in": "r²SCAN+U (U = 1.4 eV on Ti)", "starting_structure": "a calculated one from the Alexandria database"}, "ground_state": {"method": "r²SCAN+U", "program": "our DFT code", "energy_above_hull_meV_per_atom": 15, "magnetic_order": "antiferromagnetic"}, "notes_on_the_results": {"notes": ["The remaining notes are on the crystal's structure and ground state.", "The crystal lies 15 meV per atom above another structure of this formula, a measured one (COD 1008153) in space group Cmcm.", "The electrons with a U may settle in several states, and this is the lowest that a search found in this cell."]}, "run_times": {"this_property": ["Our DFT code, r²SCAN+U single point with density of states, 2 runs (56 atoms, 36 k-points, 270-point k-mesh for the density of states, spin-polarised): 6.4 to 6.5 min each on 16 vCPUs (AMD EPYC).", "Of these, the runs added for the analysis of the shells (methods run: r²SCAN+U) used 1.7 vCPU-hours.", "Of these, the runs added for the analysis of the band edges (methods run: r²SCAN+U) used 1.7 vCPU-hours.", "A calculation may also rest on runs that weren't added for it."]}}